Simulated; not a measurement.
{"formula": "HgCdTeSe", "space_group": "R3m", "property": "point defect", "of": {"defect": "N on Se's site"}, "method": {"name": "r²SCAN+rVV10 supercell at one k-point, searched from several starting structures in PBEsol, corrected for its size, and set against HSE06's band edges", "program": "VASP 6.6.1, with our DFT code for the band edges and the permittivity, and pydefect 0.10.1 for the correction", "known_error": "Twenty-four acceptors' levels were 0.26 eV from measured ones on average, and mostly too deep; formation energies were 0.5 eV off for Schottky and Frenkel pairs, nearly all in halides, and a like calculation of neutral oxygen vacancies was 0.8 eV off; those tests had no host whose gap r²SCAN closes."}, "notes": ["Charges from +1 to −1 were calculated, in a supercell of 48 atoms whose images lie 11.8 Å apart. There, at one mean-value k-point, away from Γ, VASP relaxed ten defect structures with PBEsol, and then, with r²SCAN+rVV10, the best at each charge that the defect held. A relaxation stops, often at its first step in the second functional, once it is predicted to gain under 4 meV more in the first or 8 meV in the second, and that gain is counted. One that runs out of steps may have up to 50 meV left. The size correction (after Kumagai and Oba) uses a static permittivity of 13.4 to 15.1 by axis, from our DFT code's perturbation theory with r²SCAN. That functional gives this crystal next to no gap, so the permittivity is a rough one, from a coarse k-mesh that avoids the points of high symmetry.", "Only the nearest neighbours are listed, so longer bonds may be left out."], "caution": "Some of these results are doubtful; see the notes after them.", "values": {"stable_charges": null, "transition_levels": null, "formation_energy_with_fermi_level_at_valence_band_top_eV": null, "formation_energy_with_fermi_level_in_mid_gap_eV": null}, "structure": {"cell": {"a": 4.474, "c": 21.856}, "sites": [["Hg", "3a", 0, 0, 0], ["Cd", "3a", 0, 0, 0.4892], ["Te", "3a", 0, 0, 0.6189], ["Se", "3a", 0, 0, 0.122]], "relaxed_in": "r²SCAN+rVV10", "starting_structure": "a calculated one from the Alexandria database"}, "ground_state": {"method": "r²SCAN+rVV10", "program": "our DFT code", "energy_above_hull_meV_per_atom": 41, "magnetic_order": "none"}, "notes_on_the_results": {"notes": ["The band edges are HSE06's, by our DFT code, 0.4 eV apart. Aligned by the mean electrostatic potential, HSE06's valence-band top lies 0.19 eV below r²SCAN+rVV10's, and its conduction-band bottom 0.21 eV above r²SCAN+rVV10's, whose gap is 0.00 eV with the supercell's settings. Since its bands meet or nearly do, r²SCAN+rVV10's edges needn't be the same states as HSE06's, so whatever rests on them is rough. Spin–orbit coupling is left out, and may narrow that gap by up to a few tenths of an eV. Unless it is said below, a deep level stays put while those edges move, so its depth changes by that edge's shift.", "The defect's levels aren't settled, since at a charge of 0 the whole cell rearranged. Started from the same rearrangement, the perfect supercell gains nothing that matters in PBEsol, so the rearrangement is the defect's own, and reaches too far for this cell.", "The study goes on without counting those runs of the defect, so none of the numbers below is settled. That leaves no calculated state at a charge of 0, though one there may be stable. It may lie far lower, so any formation energy below may be far too high, and any charge beyond those that were calculated is a guess. As the Fermi level rises through the gap, the defect's charge goes from 0 to −1. (0/−1) isn't settled: at a charge of 0, a state that holds its hole may be missing. It isn't known whether the defect can turn positive.", "At a charge of −1, it has 1 Hg at 2.18 Å and 3 Cd at 2.21 Å, where Se had 1 Hg at 2.67 Å and 3 Cd at 2.69 Å.", "Formation energy, not settled: 3.52 eV with the Fermi level in mid-gap (3.70 eV or less at the valence-band top and 3.32 eV at the conduction-band bottom), under the conditions of growth that favour the defect most, with chemical potentials, counted from the elements at 0 K, of −1.03 eV for N and −0.74 eV for Se, in equilibrium with elemental Hg, N₂ gas at 1000 K and 1 bar, solid CdSe from the Materials Project, solid HgTe from the Materials Project and solid CdTe from the Materials Project. These energies put the crystal 41 meV per atom above its competing phases of other formulas, so it is taken as level with them, which narrows the chemical potentials' range or fixes them.", "These further numbers aren't settled. A state at a charge of 0 isn't counted, since the whole cell rearranged. If it is counted, then by r²SCAN+rVV10's own states, at +1, 0 and −1, (0/−1) lies 1.65 eV inside the valence band, and the uncounted state at a charge of 0 misses being stable by 1.65 eV.", "The remaining notes are on the crystal's structure and ground state.", "The ground state's bands, in r²SCAN+rVV10, touch or overlap only slightly, and that functional can close a real gap."]}, "run_times": {"this_property": ["Our DFT code, r²SCAN single point, 2 runs (4 atoms): 7 s (108 k-points) and 29 s (1,728 k-points) on 4 vCPUs (AMD EPYC).", "Our DFT code, r²SCAN single point with band energies, 2 runs (4 atoms, 392 k-points): 11 s (bands at 3 k-points) and 26 s (bands at 180 k-points) on 4 vCPUs (AMD EPYC).", "Our DFT code, r²SCAN single point with band energies (4 atoms, 392 k-points, bands at 663 k-points): 16 s on 16 vCPUs (AMD EPYC).", "Our DFT code, HSE06 single point (4 atoms, 108 k-points): 21 s on 16 vCPUs (AMD EPYC).", "Our DFT code, HSE06 single point with band energies (4 atoms, 108 k-points, bands at 3 k-points): 17 s on 16 vCPUs (Intel Xeon 6975P-C).", "Our DFT code, r²SCAN single point with band energies (4 atoms, 196 k-points, bands at 4 k-points): 5 s on 4 vCPUs (Intel Xeon 6975P-C).", "Our DFT code, r²SCAN DFPT permittivity and Born charges with their ground state (4 atoms, 64 k-points): 6.3 min on 4 vCPUs (Intel Xeon Platinum 8124M).", "Our DFT code, r²SCAN DFPT Γ-point phonons with their ground state (4 atoms, 64 k-points): 31 s on one H100 GPU.", "pydefect, finite-size charge corrections, 9 runs: 2 to 4 s each on 4 vCPUs, summing to 26 s.", "Its runs, timed or not, include those on the perfect crystal, and any on an element, but not those behind its hull of competing phases."]}}